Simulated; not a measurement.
{"subject": "Segregation of Cu in place of Si, at charge 0, to the Σ7 (321)[-111] symmetric tilt boundary of Si (diamond)", "series": ["Guests in place of Si at the Σ7 (321)[-111] symmetric tilt boundary of Si (diamond), in which the guest or its charge changes", "Cu in place of Si, at charge 0, at the grain boundaries of Si (diamond), in which the boundary changes"], "method": "Plane-wave PAW r²SCAN, at a cutoff of 450 eV, with no spin–orbit coupling, zero-point energy or entropy. The periodic cell has 252 sites and one guest for every 1.66 nm² of the boundary, 12.2 Å from its images. Its size is fixed, and its second boundary is 15.3 Å away. The learned potential PET-MAD proposed forms at the boundary from 78 starts. r²SCAN relaxed 9 of those forms, mostly the likeliest to be lowest, and then 9 distortions of its lowest. The perfect crystal, in a cell of 216 sites, was searched likewise. Throughout, the perfect crystal included, the guest replaces one Si atom. It may prefer another sort of site, which isn't compared here. A guest beside a vacancy wasn't tried, and a large one may lie lower there. Relaxations ran to 0.015 eV/Å, looser than the program's default, on 3 k-points with a Gaussian smearing of 0.01 eV. Each energy is a single point, with a search for lower electronic states, extrapolated to no smearing. The other cells' meshes are about as dense. The other methods are such single points on r²SCAN's lowest structures, scaled to their own volume of Si: HSE06 (360 eV, lengths × 0.999), DD-PBE0 (360 eV, lengths × 1.0024) and PBEsol (360 eV, lengths × 0.9978). DD-PBE0 is the dielectric-dependent hybrid, with 8.5% of exact exchange, from r²SCAN's ε∞ of the crystal. The hybrids' search is the program's lighter one, without its test of stability. Levels are one-electron energies, averaged over the k-points and counted from the perfect crystal's valence edge in the same method. Up to four near the gap are listed, if they lie in it or have a fifth of their weight near the guest. Neighbours are an element's atoms up to 1.25 times as far as its nearest. A Bader charge is left out where the program warned that the basins are ill-defined. A segregation energy is a form's energy less that of the guest's lowest form in the perfect crystal, so a negative one means that the boundary binds it. Whether the guest would dissolve or precipitate isn't tested.", "known_errors": "In our tests on 11 cases in semiconductors, twice the area moved the lowest segregation energy by 0.02 eV on average (5% of the mean size, and at most 0.15 eV). Harder searches on other potentials found a form over 0.05 eV lower, in the bulk or at the boundary, in none of 20 random cases.", "lab_check": "Too few measurements could be compared to pass or fail our segregation energies in semiconductors. The mean error of r²SCAN was 0.62 eV for 3 enthalpies in polycrystalline Si (52% of their size, with all of ours too weakly bound). The median of three of our higher-energy boundaries stood for a polycrystal.", "clean_boundary": {"method": "r²SCAN", "crystal": "diamond", "sigma": 7, "disorientation_deg": 38.21, "energy_J_m2": 0.729, "excess_volume_A": 0.06, "work_of_separation_J_m2": 2.62, "roomiest_hole_radius_A": 2.76, "roomiest_hole_radius_in_the_bulk_A": 2.36, "repeat_in_coincidence_cells": 1, "found_by": "A search of 673 trials on interatomic potentials, ranked by the learned PET-MAD, varied the grains' slide, the boundary's number of atoms and its repeat, at the crystal's composition. r²SCAN relaxed the lowest candidates, and this is the lowest of those that ended soundly, or the simplest that ties with it."}, "gap_of_the_perfect_crystal_eV": {"r²SCAN": 0.77, "HSE06": 1.14, "DD-PBE0": 0.99, "PBEsol": 0.47}, "in_the_perfect_crystal": [{"form": "in place of Si", "r²SCAN": {"site_without_the_guest": {"neighbours": "4 Si at a mean 2.36 Å", "Voronoi_volume_A3": 20.2}, "guest_to_neighbours_A": {"Si": [2.32, 2.32, 2.32, 2.32]}, "guest_Voronoi_volume_A3": 19.4, "largest_move_of_the_host_A": 0.04, "guest_Bader_charge_e": -0.32, "guest_Hirshfeld_moment_muB": 0.5, "cell_moment_muB": 3.0, "levels": [{"eV": 0.04, "filling": 1.0, "share_on_the_guest": 0.09, "share_within_3.2_A": 0.25}, {"eV": 0.3, "filling": 0.0, "share_on_the_guest": 0.17, "share_within_3.2_A": 0.47}, {"eV": 0.37, "filling": 0.0, "share_on_the_guest": 0.17, "share_within_3.2_A": 0.46}, {"eV": 0.41, "filling": 0.0, "share_on_the_guest": 0.16, "share_within_3.2_A": 0.45}]}, "HSE06": {"guest_Hirshfeld_moment_muB": 0.51, "levels": [{"eV": 0.02, "filling": 1.0, "share_on_the_guest": 0.07, "share_within_3.2_A": 0.22}, {"eV": 0.62, "filling": 0.0, "share_on_the_guest": 0.16, "share_within_3.2_A": 0.49}, {"eV": 0.69, "filling": 0.0, "share_on_the_guest": 0.16, "share_within_3.2_A": 0.48}, {"eV": 0.72, "filling": 0.0, "share_on_the_guest": 0.16, "share_within_3.2_A": 0.48}]}, "DD-PBE0": {"guest_Hirshfeld_moment_muB": 0.49}, "PBEsol": {"guest_Hirshfeld_moment_muB": 0.35}}], "at_the_boundary": [{"form": "in place of Si, 1.1 Å from the plane", "such_places_per_nm2": 1.8, "r²SCAN": {"site_without_the_guest": {"neighbours": "4 Si at a mean 2.33 Å", "Voronoi_volume_A3": 19.6}, "guest_to_neighbours_A": {"Si": [2.26, 2.29, 2.3, 2.35]}, "guest_Voronoi_volume_A3": 18.2, "largest_move_of_the_host_A": 0.35, "guest_Bader_charge_e": -0.37, "guest_Hirshfeld_moment_muB": 0.13, "cell_moment_muB": 1.0, "levels": [{"eV": 0.27, "filling": 1.0, "share_on_the_guest": 0.14, "share_within_3.2_A": 0.52}, {"eV": 0.61, "filling": 0.0, "share_on_the_guest": 0.14, "share_within_3.2_A": 0.51}, {"eV": 0.82, "filling": 0.0, "share_on_the_guest": 0.11, "share_within_3.2_A": 0.39}, {"eV": 0.87, "filling": 0.0, "share_on_the_guest": 0.1, "share_within_3.2_A": 0.34}], "segregation_energy_eV": -1.28}, "HSE06": {"guest_Hirshfeld_moment_muB": 0.13, "levels": [{"eV": 0.35, "filling": 1.0, "share_on_the_guest": 0.13, "share_within_3.2_A": 0.53}, {"eV": 0.97, "filling": 0.0, "share_on_the_guest": 0.13, "share_within_3.2_A": 0.51}, {"eV": 1.19, "filling": 0.0, "share_on_the_guest": 0.1, "share_within_3.2_A": 0.38}, {"eV": 1.25, "filling": 0.0, "share_on_the_guest": 0.09, "share_within_3.2_A": 0.33}]}, "DD-PBE0": {"guest_Hirshfeld_moment_muB": 0.13}, "PBEsol": {"guest_Hirshfeld_moment_muB": 0.04}}, {"form": "in place of Si, 1.1 Å from the plane", "such_places_per_nm2": 1.8, "r²SCAN": {"site_without_the_guest": {"neighbours": "4 Si at a mean 2.31 Å", "Voronoi_volume_A3": 19.7}, "guest_to_neighbours_A": {"Si": [2.23, 2.27, 2.28, 2.32]}, "guest_Voronoi_volume_A3": 19.1, "largest_move_of_the_host_A": 0.37, "guest_Hirshfeld_moment_muB": 0.15, "cell_moment_muB": 1.0, "levels": [{"eV": 0.23, "filling": 1.0, "share_on_the_guest": 0.15, "share_within_3.2_A": 0.44}, {"eV": 0.59, "filling": 0.0, "share_on_the_guest": 0.15, "share_within_3.2_A": 0.45}, {"eV": 0.95, "filling": 0.0, "share_on_the_guest": 0.09, "share_within_3.2_A": 0.23}, {"eV": 0.97, "filling": 0.0, "share_on_the_guest": 0.07, "share_within_3.2_A": 0.2}], "segregation_energy_eV": -1.21}}, {"form": "in place of Si, 0.9 Å from the plane", "such_places_per_nm2": 1.8, "r²SCAN": {"site_without_the_guest": {"neighbours": "4 Si at a mean 2.36 Å", "Voronoi_volume_A3": 20.5}, "guest_to_neighbours_A": {"Si": [2.29, 2.29, 2.33, 2.37]}, "guest_Voronoi_volume_A3": 18.9, "largest_move_of_the_host_A": 0.24, "guest_Bader_charge_e": -0.3, "guest_Hirshfeld_moment_muB": 0.15, "cell_moment_muB": 1.0, "levels": [{"eV": 0.08, "filling": 1.0, "share_on_the_guest": 0.14, "share_within_3.2_A": 0.47}, {"eV": 0.43, "filling": 0.0, "share_on_the_guest": 0.14, "share_within_3.2_A": 0.49}, {"eV": 0.61, "filling": 0.0, "share_on_the_guest": 0.13, "share_within_3.2_A": 0.44}, {"eV": 0.69, "filling": 0.0, "share_on_the_guest": 0.13, "share_within_3.2_A": 0.42}], "segregation_energy_eV": -1.02}}, {"form": "in place of Si, 2.2 Å from the plane", "such_places_per_nm2": 1.8, "r²SCAN": {"site_without_the_guest": {"neighbours": "4 Si at a mean 2.36 Å", "Voronoi_volume_A3": 20.2}, "guest_off_that_site_A": 0.31, "guest_to_neighbours_A": {"Si": [2.25, 2.33, 2.33, 2.41]}, "guest_Voronoi_volume_A3": 19.0, "largest_move_of_the_host_A": 0.38, "guest_Bader_charge_e": -0.28, "guest_Hirshfeld_moment_muB": 0.14, "cell_moment_muB": 1.0, "levels": [{"eV": 0.06, "filling": 1.0, "share_on_the_guest": 0.12, "share_within_3.2_A": 0.38}, {"eV": 0.35, "filling": 0.0, "share_on_the_guest": 0.14, "share_within_3.2_A": 0.44}, {"eV": 0.71, "filling": 0.0, "share_on_the_guest": 0.1, "share_within_3.2_A": 0.41}, {"eV": 0.73, "filling": 0.0, "share_on_the_guest": 0.1, "share_within_3.2_A": 0.41}], "segregation_energy_eV": -0.94}}, {"form": "in place of Si, 1.0 Å from the plane", "such_places_per_nm2": 1.8, "r²SCAN": {"site_without_the_guest": {"neighbours": "4 Si at a mean 2.31 Å", "Voronoi_volume_A3": 20.0}, "guest_to_neighbours_A": {"Si": [2.23, 2.26, 2.26, 2.29, 2.66]}, "guest_Voronoi_volume_A3": 17.3, "largest_move_of_the_host_A": 0.35, "guest_Hirshfeld_moment_muB": 0.16, "cell_moment_muB": 1.0, "levels": [{"eV": 0.08, "filling": 1.0, "share_on_the_guest": 0.15, "share_within_3.2_A": 0.44}, {"eV": 0.46, "filling": 0.0, "share_on_the_guest": 0.16, "share_within_3.2_A": 0.46}, {"eV": 0.75, "filling": 0.0, "share_on_the_guest": 0.11, "share_within_3.2_A": 0.46}, {"eV": 0.8, "filling": 0.0, "share_on_the_guest": 0.1, "share_within_3.2_A": 0.45}], "segregation_energy_eV": -0.89}}, {"form": "in place of Si, 1.7 Å from the plane (the tightest site)", "such_places_per_nm2": 1.8, "r²SCAN": {"site_without_the_guest": {"neighbours": "4 Si at a mean 2.33 Å", "Voronoi_volume_A3": 19.0}, "guest_off_that_site_A": 0.34, "guest_to_neighbours_A": {"Si": [2.22, 2.29, 2.31, 2.34, 2.73]}, "guest_Voronoi_volume_A3": 17.1, "largest_move_of_the_host_A": 0.39, "guest_Hirshfeld_moment_muB": 0.14, "cell_moment_muB": 1.0, "levels": [{"eV": 0.05, "filling": 1.0, "share_on_the_guest": 0.12, "share_within_3.2_A": 0.41}, {"eV": 0.37, "filling": 0.0, "share_on_the_guest": 0.14, "share_within_3.2_A": 0.48}, {"eV": 0.76, "filling": 0.0, "share_on_the_guest": 0.1, "share_within_3.2_A": 0.41}, {"eV": 0.81, "filling": 0.0, "share_on_the_guest": 0.09, "share_within_3.2_A": 0.39}], "segregation_energy_eV": -0.81}}, {"form": "in place of Si, 1.2 Å from the plane (the roomiest site)", "such_places_per_nm2": 1.8, "r²SCAN": {"site_without_the_guest": {"neighbours": "4 Si at a mean 2.42 Å", "Voronoi_volume_A3": 22.9}, "guest_to_neighbours_A": {"Si": [2.37, 2.39, 2.39, 2.42]}, "guest_Voronoi_volume_A3": 22.3, "largest_move_of_the_host_A": 0.22, "guest_Hirshfeld_moment_muB": 0.17, "cell_moment_muB": 1.0, "levels": [{"eV": -0.07, "filling": 1.0, "share_on_the_guest": 0.11, "share_within_3.2_A": 0.31}, {"eV": 0.22, "filling": 0.0, "share_on_the_guest": 0.16, "share_within_3.2_A": 0.43}, {"eV": 0.26, "filling": 0.0, "share_on_the_guest": 0.16, "share_within_3.2_A": 0.43}, {"eV": 0.35, "filling": 0.0, "share_on_the_guest": 0.17, "share_within_3.2_A": 0.44}], "segregation_energy_eV": -0.69}}], "lowest_form": {"segregation_energy_eV": {"r²SCAN": -1.28, "HSE06": -1.46, "DD-PBE0": -1.29, "PBEsol": -1.18}, "agreement": "The methods agree on the sign. In r²SCAN, HSE06, DD-PBE0 and PBEsol the boundary binds the guest. They span 0.28 eV, or 19% of the largest."}, "structure": {"about": "The lowest form at the boundary, relaxed in r²SCAN, in Å, from the guest outwards. The boundary is normal to z.", "cell": [[12.573, -5.88, 0.0], [3.143, 11.761, 0.0], [0.0, 0.0, 30.667]], "atoms": "Cu 0.00 0.00 0.00; Si 1.09 1.91 -0.53; Si 0.18 0.72 2.16; Si 0.99 -2.05 -0.32; Si -2.13 -0.83 0.55; Si 0.23 1.37 -2.81; Si -2.15 0.73 2.23; Si 0.91 -1.42 2.89; Si -2.98 -0.39 -1.57; Si 0.17 -2.50 -2.42; Si 0.13 -3.14 1.52; Si 3.30 -1.90 0.07; Si -2.13 1.32 -2.96; Si 0.97 -0.71 -3.71; Si 3.42 1.85 -0.73; Si -2.19 -3.08 1.25; Si 0.29 4.03 0.16; Si -2.20 -2.46 -2.36; Si -2.99 2.76 1.51; Si 4.09 -0.28 -1.47; Si -2.00 3.88 -0.27; Si 1.00 2.40 3.52; Si 3.26 -1.54 2.56; Si 3.32 -0.71 -3.69; Si -2.94 -4.06 -0.79; Si -2.94 3.43 -2.35; Si 0.11 4.39 2.64; Si 4.20 2.93 1.23; Si -3.02 0.20 4.32; Si 3.35 2.39 3.41; Si 0.16 -1.87 5.07; Si 0.98 3.04 -4.37; Si -5.32 -0.28 -1.45; Si 1.00 -4.58 -3.05; Si 0.97 -5.13 2.34; Si 4.01 0.20 4.09; Si -2.22 4.33 3.06; Si -2.19 -1.90 4.97; Si -2.96 -3.53 3.45; Si 4.11 -3.95 -0.87; Si 4.12 3.44 -2.33; Si 0.97 5.60 -1.47; Si -2.93 0.90 -5.16; Si 0.16 1.89 5.70; Si 0.20 -1.14 -5.90; Si -2.97 -2.87 -4.52; Si -5.30 2.93 1.20; Si -6.01 -1.92 0.11; Si 0.18 5.15 -3.68; Si 3.35 -4.45 -3.05; Si 3.33 3.02 -4.49; Si -6.09 1.85 -0.77; Si -2.16 -1.18 -5.95; Si 0.15 -6.24 -1.60; Si -2.21 1.83 5.81; Si 4.15 -3.48 3.56; Si 0.93 -0.19 6.50; Si 6.42 -0.36 -1.60; Si -2.97 5.92 0.23; Si 1.06 -6.54 0.51; Si -5.29 -3.97 -0.87; Si 4.12 -2.78 -4.50; Si 4.12 0.93 -5.22; Si 3.33 -5.83 0.22; Si 3.30 -5.31 2.47; Si -2.17 5.17 -3.74; Si -5.36 0.21 4.08; Si -5.32 3.44 -2.34; Si -6.14 -1.55 2.61; Si 0.93 -3.99 5.75; Si 0.20 2.64 -6.58; Si 3.27 -0.21 6.36; Si -6.10 -0.71 -3.69; Si -3.00 3.94 5.19; Si 0.07 -5.70 4.37; Si 0.20 -4.99 -5.21; Si 6.49 2.78 1.55; Si -5.29 -3.51 3.60; Si -6.09 2.38 3.41; Si -2.16 2.61 -6.60; Si -5.24 5.23 0.50; Si 0.88 6.08 4.15; Si 0.98 0.56 -7.33; Si 0.98 -3.26 -6.61; Si -5.29 0.93 -5.20; Si -5.32 -2.79 -4.51; Si -3.00 6.44 2.47; Si -2.16 -4.97 -5.22; Si 4.10 3.97 5.00; Si 7.26 0.74 2.33; Si 6.34 0.18 4.36; Si 3.30 -3.98 5.73; Si 6.49 3.44 -2.36; Si 7.28 1.33 -3.02; Si 0.93 3.57 7.16; Si -3.00 -2.34 7.15; Si 3.34 -3.21 -6.67; Si -2.94 4.73 -5.92; Si -6.09 3.03 -4.51; Si 3.34 0.54 -7.43; Si -5.34 3.97 4.99; Si 6.48 0.91 -5.19; Si -2.94 7.31 -3.05; Si 0.13 5.66 6.40; Si 4.06 -2.30 7.17; Si 4.13 -6.58 -3.74; Si 4.12 4.68 -5.96; Si -3.00 1.41 7.97; Si 3.29 3.54 7.16; Si 0.14 -0.64 8.68; Si -2.94 -1.60 -8.14; Si -6.13 -0.21 6.35; Si -2.21 5.67 6.53; Si -2.21 -0.70 8.65; Si 4.28 -7.88 -0.27; Si 4.07 1.44 7.89; Si 4.10 -7.39 3.07; Si 0.15 -4.43 7.93; Si 0.98 4.30 -8.11; Si -5.36 -2.30 7.17; Si -5.30 4.71 -5.96; Si 4.13 -1.55 -8.16; Si -2.21 -4.43 7.89; Si 7.20 1.82 5.82; Si 0.20 0.15 -9.50; Si -2.95 2.18 -8.78; Si 0.19 -3.69 -8.79; Si -6.10 -3.21 -6.68; Si -6.08 0.54 -7.42; Si -5.36 1.44 7.88; Si 3.34 -7.03 -5.92; Si 3.35 4.27 -8.14; Si 4.09 -6.07 6.51; Si 0.20 6.41 -7.43; Si -2.17 0.09 -9.57; Si 0.93 -2.76 9.39; Si -5.30 -1.56 -8.16; Si 0.14 3.14 9.35; Si 6.42 -2.35 7.16; Si -2.15 -3.69 -8.94; Si 3.30 -7.82 5.19; Si 4.13 -5.32 -7.34; Si -2.16 6.44 -7.34; Si 4.13 2.19 -8.96; Si -3.00 7.76 5.76; Si -2.22 3.11 9.40; Si 7.26 2.62 -6.63; Si 0.92 1.06 10.12; Si 3.28 -2.73 9.36; Si 6.42 1.41 7.98; Si 0.97 -1.95 -10.14; Si 6.49 -1.60 -8.14; Si -3.00 5.24 8.70; Si -5.29 2.20 -8.94; Si 3.28 1.04 10.10; Si 0.94 -6.55 8.62; Si 0.18 3.88 -10.30; Si 3.32 -1.98 -10.33; Si -2.17 3.92 -10.13; Si 6.47 2.18 -8.80; Si 1.06 1.80 -10.96; Si 0.97 -5.79 -9.57; Si -3.00 -1.13 10.82; Si 3.30 -6.51 8.69; Si -5.36 5.18 8.65; Si -6.15 -2.73 9.36; Si 3.34 -5.73 -9.50; Si -3.00 -4.83 10.10; Si 4.07 -1.05 10.81; Si -2.94 6.03 -9.50; Si 3.38 1.78 -11.22; Si 0.93 4.83 10.79; Si -6.14 1.04 10.10; Si 4.07 -4.82 10.13; Si 0.15 -3.20 11.57; Si -5.36 -1.05 10.81; Si -3.03 -0.40 -11.74; Si -6.11 -1.98 -10.33; Si 7.21 3.12 9.39; Si -2.99 2.68 11.58; Si 3.29 4.77 10.80; Si -2.20 -3.20 11.63; Si -2.90 -4.10 -11.21; Si 0.13 0.64 12.30; Si 4.20 -4.08 -10.96; Si -5.31 5.97 -9.58; Si -2.22 6.94 10.13; Si 0.20 -2.37 -12.26; Si -2.23 0.53 12.28; Si 4.07 -0.39 -11.91; Si 4.08 2.69 11.61; Si 6.43 -1.13 10.82; Si -5.23 -4.08 -10.96; Si -6.04 1.78 -11.21; Si 0.15 1.24 -13.00; Si -5.36 -0.39 -11.91; Si -5.34 2.68 11.63; Si 0.93 -1.46 12.96; Si -2.95 3.51 -12.26; Si -2.14 -2.35 -12.71; Si -2.17 1.41 -12.86; Si 0.92 5.48 -11.89; Si 0.12 -6.28 -11.74; Si 6.40 -0.40 -11.74; Si 0.91 -5.34 12.27; Si 4.11 -7.83 -10.14; Si 3.30 -1.46 12.98; Si 6.43 2.68 11.58; Si 0.98 -4.47 -12.86; Si 0.16 4.42 12.97; Si 3.27 -5.24 12.30; Si 4.14 3.53 -12.72; Si 0.95 -0.79 -13.80; Si -2.21 4.42 12.96; Si 0.98 2.34 13.72; Si 3.30 -4.64 -13.00; Si -5.28 3.53 -12.72; Si 7.20 0.54 12.28; Si -3.02 6.52 12.31; Si 6.48 3.51 -12.27; Si 3.30 2.27 13.85; Si -6.13 -1.46 12.98; Si 3.26 -0.93 -14.12; Si -2.98 -3.62 13.86; Si 4.12 -3.54 13.72; Si -3.02 0.07 14.46; Si 7.26 1.41 -12.86; Si -2.19 5.09 -13.79; Si 0.12 4.94 -14.11; Si 0.07 2.64 -14.83; Si 4.05 0.14 14.55; Si -2.99 7.12 -13.00; Si -5.31 -3.54 13.73; Si 0.00 -1.89 15.06; Si -6.13 2.26 13.86; Si -2.20 1.93 -15.11; Si -6.17 -0.93 -14.12; Si 4.07 -7.34 12.96; Si 3.21 -3.23 -14.83; Si -5.38 0.14 14.55; Si -2.28 -1.99 -15.23; Si 0.12 -5.81 14.46; Si 0.94 -3.95 -15.11; Si 0.90 6.01 14.56; Si 6.41 0.07 14.46; Si 4.10 -6.67 -13.80; Si -3.14 3.99 15.06; Si 4.00 3.90 -15.24; Si -6.22 -3.24 -14.83; Si -5.42 3.90 -15.23; Si 7.23 1.94 -15.11; Si 3.14 -7.77 15.06"}, "run_times": ["relaxations with the learned potential PET-MAD, which propose the guest's sites, 2 runs (216 to 252 atoms): 78 to 202 s each on 16 vCPUs (AMD EPYC, Intel Xeon).", "r²SCAN relaxation (216 atoms): 112 s on 8 vCPUs (AMD EPYC).", "r²SCAN relaxation, 11 runs (216 to 252 atoms): 10 to 69 s each on one H200.", "r²SCAN relaxation, 13 runs (216 to 252 atoms): 88 to 4,903 s each on 16 vCPUs (AMD EPYC).", "r²SCAN single point, with a search for lower electronic states, in the DFT code, 6 runs (216 to 252 atoms): 15 to 39 s each on one H200.", "r²SCAN band edges of the perfect crystal (2 atoms): 3 s on 16 vCPUs (AMD EPYC).", "HSE06 stresses of the perfect crystal, for its lattice, in the DFT code (2 atoms): 7 s on 16 vCPUs (AMD EPYC).", "HSE06 single point, with a search for lower electronic states, in the DFT code, 2 runs (216 atoms): 31 to 40 s each on one H100.", "HSE06 band edges of the perfect crystal (2 atoms): 5 s on 16 vCPUs (AMD EPYC).", "r²SCAN electronic permittivity of the perfect crystal (2 atoms): 3 s on 16 vCPUs (AMD EPYC).", "DD-PBE0 stresses of the perfect crystal, for its lattice, in the DFT code (2 atoms): 12 s on 16 vCPUs (AMD EPYC).", "DD-PBE0 single point, with a search for lower electronic states, in the DFT code, 4 runs (216 to 252 atoms): 31 to 43 s each on one H200.", "DD-PBE0 band edges of the perfect crystal (2 atoms): 5 s on 16 vCPUs (AMD EPYC).", "PBEsol stresses of the perfect crystal, for its lattice, in the DFT code (2 atoms): 3 s on 16 vCPUs (AMD EPYC).", "PBEsol single point, with a search for lower electronic states, in the DFT code, 3 runs (216 to 252 atoms): 12 to 23 s each on one H200.", "PBEsol band edges of the perfect crystal (2 atoms): 4 s on 16 vCPUs (AMD EPYC).", "r²SCAN single point, with a search for lower electronic states, in the DFT code, 4 runs (252 atoms): 16 to 38 s each on one H100.", "HSE06 single point, with a search for lower electronic states, in the DFT code, 2 runs (252 atoms): 34 to 41 s each on one H200.", "PBEsol single point, with a search for lower electronic states, in the DFT code (252 atoms): 25 s on one H100."]}